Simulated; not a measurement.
{"formula": "LaIn", "space_group": "P4/mmm", "property": "Bader charges", "method": {"name": "r²SCAN, with Bader's analysis of the density", "program": "our DFT code", "known_error": "In our tests on over 100 crystals, our DFT code's and VASP's mean charges of an element differed by 0.01 e in the median, and by about 0.3 e at most, in perchlorates, where our DFT code's match a calculation with all the electrons."}, "notes": ["A Bader charge is not an oxidation state: in a salt it's usually smaller, and in an alloy it also counts how the atoms share the space.", "Our own script averages the atoms' charges, and gives any maximum of the density on a bond between two like atoms of a non-metal or metalloid to those atoms.", "Electrons between the atoms, as in an electride, count as an atom's unless the density has a maximum there."], "caution": "The crystal's structure or ground state is in some doubt; see the notes after the results.", "values": {"mean_charges_e": {"La": 1.15, "In": -1.15}, "mean_basin_volumes_Å3": {"La": 26.2, "In": 35.1}}, "structure": {"cell": {"a": 3.688, "c": 4.506}, "sites": [["La", "1a", 0, 0, 0], ["In", "1d", 0.5, 0.5, 0.5]], "relaxed_in": "r²SCAN", "starting_structure": "a calculated one from the Alexandria database"}, "ground_state": {"method": "r²SCAN", "program": "our DFT code", "energy_above_hull_meV_per_atom": 21, "magnetic_order": "none"}, "notes_on_the_results": {"notes": ["The remaining notes are on the crystal's structure and ground state.", "The crystal lies 21 meV per atom above another structure of this formula, one from our own calculations in space group I4/mmm."]}, "run_times": {"this_property": ["Our DFT code, r²SCAN single point with Bader charges (2 atoms, 3,240 k-points): 11 s on 4 vCPUs (AMD EPYC)."]}}